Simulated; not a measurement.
{"material": "Pm-3m Ti₃InN(100) on Fm-3m ScSb(100)", "family": "joints between two conductors", "design": {"substrate": "ScSb", "film": "Ti3InN", "fit": 1}, "method": "One abrupt interface between two stoichiometric slabs in vacuum, at 0 K, with the film strained to the substrate. Indices are on the axes of each space group's standard setting. Each crystal was relaxed beforehand in r²SCAN+rVV10 in VASP. The learned potential PET-MAD ranked its faces and endings, and with D3 chose the arrangement, and but for magnetic metals and some other magnets set the film's thinning and inner displacements and each slab's far face, which DFT holds as they are. r²SCAN+rVV10 in our DFT code (PAW, 480 eV, dipole correction) relaxed up to 6 Å on each side of the interface, and the same atoms of each slab alone, for up to three pairs of endings. The values are those of the pair with the highest work of separation less the cost of its two cuts, which is the potential's less what the bare slabs gain in DFT.", "check_against_measurements": {"summary": "The works were compared with published values for 30 pairs. The 6 pairs of solid elements, whose values rest on estimated surface energies, were 0.27 J/m² off (root mean square), but the 24 of a metal on a carbide, nitride or boride, mostly measured as liquid drops and then raised by 28% (the median by which the solid metals' calculated surface energies exceed their liquids' measured surface tensions), were 1.3 J/m² too high on average, and their differences hardly beat predicting none (1.15 against 1.26 J/m²). The work functions of 41 faces, nearly all of elements, were 0.31 eV off, and 0.11 eV too low on average. Works between other compounds, and the distance, are unchecked. About a fifth of the library was added after this comparison: most of its magnets, ordered alloys and semimetals, every crystal of over 24 atoms, and those with Pr, Nd or a noble gas.", "properties": {"work of separation": {"bar": "missed, with an error in a change of 1.18 J/m², against a bar of 0.45 and 1.44 for predicting no change", "least_change_taken_as_resolved": "1.45 J/m²"}, "contact potential": {"bar": "missed, with an error in a change of 0.41 eV, against a bar of 0.30 and 0.82 for predicting no change", "least_change_taken_as_resolved": "0.45 eV"}}}, "warnings": ["Nothing tests how far the two crystals would react in time, or whether this interface could be grown. Other faces, endings or oxygen contents can give very different values."], "substrate": {"formula": "ScSb", "space_group": "Fm-3m", "lattice_lengths_A": [5.872, 5.872, 5.872], "face": "(100)", "cells_in_the_ending": 1, "outer_planes_before_relaxing": "ScSb, ScSb at 2.9 Å", "on_the_relaxed_bare_face": "each element's outermost atom lies at a depth of 0.0 Å for Sb and 0.3 Å for Sc", "bare_work_function_eV": 4.32}, "film": {"formula": "Ti3InN", "space_group": "Pm-3m", "lattice_lengths_A": [4.179, 4.179, 4.179], "face": "(100)", "cells_in_the_ending": 1, "outer_planes_before_relaxing": "Ti₂N, TiIn at 2.1 Å", "on_the_relaxed_bare_face": "each element's outermost atom lies at a depth of 0.0 Å for N, 0.3 Å for Ti and 2.2 Å for In", "note": "The lattice lengths are the unstrained crystal's, and the bare levels the strained film's.", "bare_work_function_eV": 3.63}, "fit": "1 cell of Ti₃InN(100) on 1 of ScSb(100), with [001] along [011], in 17.2 Å² and 23 atoms; the film is strained by −0.6% and −0.6% in the plane and +1.0% along its normal", "values": {"work_of_separation_J_per_m2": 2.88, "shortest_distance_across_A": 2.23, "contact_potential_eV": -0.69}, "standard_errors": {}, "definitions": {"work_of_separation_J_per_m2": "The energy to part the interface into two relaxed slabs, with the film still strained.", "shortest_distance_across_A": "The shortest distance between an atom of the substrate and one of the film.", "contact_potential_eV": "The film's work function less the substrate's, on the bare faces that join."}, "search": ["the learned potential PET-MAD, with D3's dispersion, relaxed 32 placings of 2 pairs of endings, and has a work of separation of 3.54 J/m² for this one", "ScSb ends, before relaxing and in one cell of its face, in ScSb, ScSb at 2.9 Å", "Ti₃InN ends, before relaxing and in one cell of its face, in Ti₂N, TiIn at 2.1 Å"], "other_endings": [], "bonding": "shortest distance across 2.23 Å (N–Sc, the film's atom first); contacts within 1.17 times their covalent radii and 0.7 Å of both atoms' shortest: N–Sc 5.8 per nm² at 2.23 Å, Ti–Sb 23.2 per nm² at 2.97 Å", "structure": {"cell_A": [[4.152, 0.0, 0.0], [0.0, 4.152, 0.0], [0.0, 0.0, 35.84]], "symbols": "Sc Sb Sc Sb Sc Sb Sc Sb Ti In Ti Ti N Ti In Ti Ti N Ti In Ti Ti N", "substrate_atoms": 8, "positions_from_the_learned_potential_A": [[2.07, 2.08, 7.37], [4.15, 0.01, 7.07], [0.0, 0.0, 10.1], [2.08, 2.08, 10.19], [2.08, 2.08, 13.08], [4.15, 0.0, 13.06], [0.0, 0.0, 15.93], [2.08, 2.07, 16.12], [4.15, 4.13, 28.57], [2.08, 2.05, 28.77], [0.0, 2.06, 26.62], [2.07, 4.13, 26.63], [4.15, 4.13, 26.5], [0.0, 4.13, 24.45], [2.08, 2.06, 24.46], [0.0, 2.06, 22.37], [2.07, 4.13, 22.36], [4.15, 4.14, 22.38], [0.0, 4.14, 20.27], [2.08, 2.07, 20.29], [0.0, 2.07, 18.19], [2.07, 4.14, 18.19], [4.15, 4.15, 18.16]], "relaxed_positions_A": [[2.07, 2.08, 7.37], [4.15, 0.01, 7.07], [0.0, 0.0, 10.1], [2.08, 2.08, 10.19], [2.08, 2.08, 13.08], [4.15, 0.0, 13.04], [0.0, 0.0, 15.93], [2.08, 2.08, 16.12], [4.15, 4.15, 28.66], [2.07, 2.07, 28.86], [-0.0, 2.07, 26.72], [2.07, 4.14, 26.72], [4.15, 4.15, 26.59], [0.0, 4.15, 24.55], [2.07, 2.07, 24.55], [0.0, 2.07, 22.45], [2.08, 4.15, 22.45], [4.15, 4.15, 22.43], [0.0, 4.15, 20.32], [2.08, 2.07, 20.34], [0.0, 2.08, 18.24], [2.08, 4.15, 18.24], [4.15, 4.15, 18.16]], "largest_force_eV_per_A": 0.032}, "run_times": ["structure search with the learned potential PET-MAD and D3 (23 atoms): 76 s on 16 vCPUs (Intel Xeon).", "r²SCAN+rVV10 relaxation of a slab in our DFT code, 3 runs (8 to 23 atoms): 26 to 72 s each on 16 vCPUs (Intel Xeon).", "r²SCAN+rVV10 single point of a slab in our DFT code, 3 runs (8 to 23 atoms): 16 to 77 s each on 16 vCPUs (Intel Xeon)."]}